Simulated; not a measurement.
{"formula": "CuInZrTe3", "space_group": "Pnma", "property": "relaxed structure and formation energy", "method": {"name": "r²SCAN+rVV10", "program": "dft"}, "notes": ["A learned potential took the relaxation's first steps, and DFT finished it. No distortion of lower symmetry was looked for, except any that an order of spins or orbitals brings, so the crystal may be unstable against one.", "The values with spin–orbit coupling rest on a further run, with no atom moved. All the others leave it out.", "The hull is built from a list of measured and predicted phases of these elements, in the same method. Most of those were relaxed by a learned potential and then loosely by DFT, which in a few left the potential's cell as it was.", "In our tests the cohesive energies of 22 transition metals missed by 0.4 eV per atom on average, and a compound carries its elements' errors in proportion.", "A label such as Te1 counts that element's sites, in the structure's order.", "Our list of phases has no other structure of this formula, so none was compared.", "r²SCAN+rVV10 puts Cu's and Ag's filled d levels too high, so such a compound's gap is typically 0.6 to 1.1 eV too narrow, and can close."], "caution": "Some of these results are doubtful; see the notes after them.", "values": {"formation_energy_eV_per_atom": -0.612, "energy_above_hull_meV_per_atom": 62, "cohesive_energy_eV_per_atom": 3.99, "band_gap_eV": 0.0, "states_at_fermi_level_per_eV_per_atom": 0.02, "unenhanced_sommerfeld_coefficient_mJ_per_K2_per_mol_of_atoms": 0.06, "density_g_per_cm3": 6.46, "volume_Å3_per_atom": 27.96, "magnetic_order": "none", "formation_energy_with_spin_orbit_eV_per_atom": -0.603, "band_gap_with_spin_orbit_eV": 0.0, "states_at_fermi_level_with_spin_orbit_per_eV_per_atom": 0.03, "dimensions_of_bonding": 3, "is_polar": false, "nearest_neighbours_Å": {"Cu–Te": 2.62, "Zr–Te": 2.81, "In–Te": 3.25}, "neighbours": {"Cu": "4 Te (1 at 2.62, 2 at 2.64 and 1 at 2.66 Å), 2 Cu at 2.91 Å and 2 Zr at 3.19 Å [CuTe₄ tetrahedron, angles 100 to 115°]", "In": "7 Te at 3.25 to 3.63 Å", "Zr": "6 Te at 2.81 to 2.98 Å and 2 Cu at 3.19 Å [ZrTe₆ octahedron, angles 81 to 102°]", "Te1": "3 Cu (2 at 2.64 and 1 at 2.66 Å), 1 Zr at 2.81 Å and 2 In at 3.33 Å", "Te2": "1 Cu at 2.62 Å, 2 Zr at 2.90 Å and 3 In (2 at 3.39 and 1 at 3.63 Å)", "Te3": "3 Zr (2 at 2.94 and 1 at 2.98 Å) and 2 In at 3.25 Å"}, "shortest_distances_of_other_pairs_Å": {"Cu–In": 3.98}, "lowest_mixture_of_other_formulas": [{"formula": "ZrTe2", "space_group": "P-3m1", "share_of_atoms": 0.5, "formation_energy_eV_per_atom": -1.057, "structure_is_from": "the Materials Project"}, {"formula": "InTe", "space_group": "R3m", "share_of_atoms": 0.333, "formation_energy_eV_per_atom": -0.439, "structure_is_by_analogy": true}, {"formula": "Cu", "share_of_atoms": 0.167}], "energy_above_that_mixture_meV_per_atom": 62}, "structure": {"cell": {"a": 15.083, "b": 4.07, "c": 10.933}, "sites": [["Cu", "4c", 0.0104, 0.25, 0.0938], ["In", "4c", 0.2638, 0.25, 0.5354], ["Zr", "4c", 0.4842, 0.25, 0.8178], ["Te", "4c", 0.0998, 0.25, 0.8839], ["Te", "4c", 0.1437, 0.25, 0.2481], ["Te", "4c", 0.4028, 0.25, 0.0658]], "relaxed_in": "r²SCAN+rVV10", "before_relaxation": {"source": "a calculated one from the Open Quantum Materials Database", "space_group": "Pnma", "cell": {"a": 15.356, "b": 4.087, "c": 11.021}, "sites": [["Cu", "4c", 0.01, 0.25, 0.0953], ["In", "4c", 0.263, 0.25, 0.5393], ["Zr", "4c", 0.4854, 0.25, 0.8161], ["Te", "4c", 0.1003, 0.25, 0.8846], ["Te", "4c", 0.1421, 0.25, 0.2494], ["Te", "4c", 0.4043, 0.25, 0.0643]]}}, "notes_on_the_results": {"notes": ["The states at the Fermi level are averaged over about 0.1 eV. Its bands overlap so little that this average may be what gives it most of them, so they and the Sommerfeld coefficient are only rough.", "Through its 4 Te, Cu shares edges with 2 Cu, 3 In and 2 Zr, and corners with 2 Cu (Cu–Te–Cu 101°), 3 In and 1 Zr. Through its 7 Te, In shares faces with 2 In, edges with 3 Cu and 4 Zr, and corners with 3 Cu, 4 In and 6 Zr. Through its 6 Te, Zr shares edges with 2 Cu, 4 In and 4 Zr, and corners with 1 Cu and 6 In.", "The formation energy is relative to fcc Cu, fcc In, ω-Zr (lower in r²SCAN+rVV10 than its usual form) and trigonal Te.", "No lower state came from starting with parallel spins.", "Any gap is under 0.05 eV, as the valence and conduction bands touch or nearly do. They are at most 0.02 eV apart.", "With spin–orbit coupling any gap is at most 0.02 eV."], "on_the_method": {"known_error": "On compounds with a large volume per atom in our tests, it missed measured formation enthalpies by 0.06 eV per atom and volumes by 1.7% on average. Its competing phases and elements may have used any of our builds. Put on one zero, their energies agreed within 0.13 meV per atom in nine of ten, but about one magnetic run in fifty ended in another state."}}, "run_times": {"relaxation_and_ground_state": ["The learned potential PET-MAD, first guess at the structure, which DFT may not use (24 atoms): 13 s on 4 vCPUs (AMD EPYC).", "r²SCAN+rVV10 single point (24 atoms, 12 k-points, spin-polarised): 20 s on 4 vCPUs (AMD EPYC).", "r²SCAN+rVV10 single point, 3 runs (24 atoms, 60 k-points, light settings): from 15 s to 89 s (spin-polarised) on 16 vCPUs (Intel Xeon), summing to 2.3 min.", "r²SCAN+rVV10 relaxation, 2 runs (24 atoms): 47 s (144 k-points, 2 steps) and 62 s (60 k-points, 9 steps) on 16 vCPUs (Intel Xeon).", "r²SCAN+rVV10 single point with band energies, 3 runs (24 atoms, 72 k-points): from 9 s (bands at 6 k-points) to 25 s (bands at 92 k-points) on 16 vCPUs, summing to 52 s.", "r²SCAN+rVV10 single point with density of states (24 atoms, 32 k-points, 256-point k-mesh for the density of states): 81 s on 16 vCPUs (Intel Xeon).", "r²SCAN+rVV10+SOC single point with density of states (24 atoms, 32 k-points, 256-point k-mesh for the density of states): 81 min on 16 vCPUs (Intel Xeon).", "r²SCAN+rVV10+SOC single point with band energies (24 atoms, 32 k-points, bands at 13 k-points): 32 s on 16 vCPUs (AMD EPYC).", "Together these used 23 vCPU-hours."]}}